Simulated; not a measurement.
{"formula": "Fr3Co2Cl8", "space_group": "R-3m", "property": "Bader charges", "method": {"name": "r²SCAN+U+rVV10 (U = 2.3 eV on Co), with Bader's analysis of the density", "program": "our DFT code", "known_error": "In our tests on over 100 crystals, our DFT code's and VASP's mean charges of an element differed by 0.01 e in the median, and by about 0.3 e at most, in perchlorates, where our DFT code's match a calculation with all the electrons."}, "notes": ["A Bader charge is not an oxidation state: in a salt it's usually smaller, and in an alloy it also counts how the atoms share the space.", "Our own script averages the atoms' charges, and gives any maximum of the density on a bond between two like atoms of a non-metal or metalloid to those atoms.", "Electrons between the atoms, as in an electride, count as an atom's unless the density has a maximum there.", "The values leave out spin–orbit coupling.", "The remaining notes are on the crystal's structure and ground state.", "Nearly all the compounds of Fr from which the hull is built are copies of like elements' compounds, so a missing competing phase is likelier than usual.", "r²SCAN+U+rVV10 can choose the wrong magnetic order, or give one to a crystal that really has none."], "caution": "The crystal's structure or ground state is in some doubt; see the notes after the results.", "values": {"mean_charges_e": {"Fr": 0.9, "Co": 1.31, "Cl": -0.66}, "mean_basin_volumes_Å3": {"Fr": 42.0, "Co": 12.0, "Cl": 34.4}}, "structure": {"cell": {"a": 7.211, "c": 28.329}, "sites": [["Fr", "3a", 0, 0, 0], ["Fr", "6c", 0, 0, 0.2082], ["Co", "6c", 0, 0, 0.4096], ["Cl", "6c", 0, 0, 0.3314], ["Cl", "18h", 0.1667, 0.8333, 0.5629]], "relaxed_in": "r²SCAN+U+rVV10 (U = 2.3 eV on Co)", "starting_structure": "a guess, made by putting other elements into another crystal's structure, with its cell estimated from like compounds, by learned potentials and a fit to DFT's volumes"}, "ground_state": {"method": "r²SCAN+U+rVV10", "program": "our DFT code", "energy_above_hull_meV_per_atom": 45, "magnetic_order": "antiferromagnetic", "kind_of_order_is_decided_in_this_method": false}, "notes_on_the_results": {"notes": ["The remaining notes are on the crystal's structure and ground state.", "The magnetic order is undecided, since the lowest states are too close to rank with confidence.", "In its magnetic order, a distortion strains the crystal by up to 0.6% and shifts atoms by up to 0.03 Å, which is averaged out in the structure that is given.", "The crystal comes out as a metal with its U, which suits insulators: a U favours moments, and an order of charges or orbitals that would open a gap can be missed."]}, "run_times": {"this_property": ["Our DFT code, r²SCAN+U+rVV10 single point with Bader charges (26 atoms, 120 k-points, spin-polarised): 4.0 min on 16 vCPUs (Intel Xeon)."]}}